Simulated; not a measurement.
{"formula": "La2Pd17", "space_group": "R-3m", "property": "plasma frequency and Fermi velocity", "method": {"name": "r²SCAN", "program": "The DFT code and BoltzTraP2 26.3.1", "known_error": "In our tests on 28 metals, its plasma frequencies missed the measured ones by 13% in the median and were mostly too high, most of all in the magnets Fe and FeSn, at 1.7 and 2.6 times the measured."}, "notes": ["BoltzTraP2 interpolated the bands from 12546 irreducible k-points. The sums over the Fermi surface are at 300 K, without spin–orbit coupling. The plasma frequency is Drude's, unscreened. All electrons are taken to have one mean free path λ, which isn't calculated. Correlations that make electrons heavier are left out."], "values": {"plasma_frequency_eV": 2.65, "rms_fermi_velocity_1e5_m_per_s": 1.92, "resistivity_times_mean_free_path_1e-16_ohm_m2": 15.9, "lowest_plasma_frequency_eV": 2.64, "highest_plasma_frequency_eV": 2.68, "resistivity_times_mean_free_path_along_best_axis_1e-16_ohm_m2": 15.8, "resistivity_times_mean_free_path_along_worst_axis_1e-16_ohm_m2": 16.0}, "structure": {"cell": {"a": 9.145, "c": 13.459}, "sites": [["La", "6c", 0, 0, 0.3332], ["Pd", "6c", 0, 0, 0.1007], ["Pd", "9d", 0.5, 0, 0.5], ["Pd", "18f", 0.3008, 0, 0], ["Pd", "18h", 0.1645, 0.8355, 0.4875]], "relaxed_in": "r²SCAN", "starting_structure": "a calculated one from the Alexandria database"}, "ground_state": {"method": "r²SCAN", "program": "dft", "energy_above_hull_meV_per_atom": 10, "magnetic_order": "none"}, "notes_on_the_results": {"notes": ["The plasma frequency is 2.64 eV in the ab plane and 2.68 along c, with a root mean square of 2.65. On their own k-mesh, these sums have 1.25 states per eV and atom at the Fermi level.", "The resistivity times λ is 16.0 × 10⁻¹⁶ Ω m² in the ab plane and 15.8 along c, with a harmonic mean of 15.9."]}, "run_times": {"this_property": ["r²SCAN single point with band energies, 48 runs (19 atoms, 175 k-points): from 24 s (bands at 35 k-points) to 3.1 min (bands at 320 k-points) on 16 vCPUs (Intel Xeon), summing to 83 min.", "BoltzTraP2, band interpolation and Boltzmann transport, 5 runs (19 atoms, 13 bands): from 3 s (35 irreducible k-points) to 12 s (1,353 irreducible k-points) on 4 vCPUs (Intel Xeon), summing to 27 s.", "BoltzTraP2, band interpolation and Boltzmann transport, 2 runs (19 atoms, 13 bands): 58 s (3,984 irreducible k-points) and 12 min (12,546 irreducible k-points) on 32 vCPUs (AMD EPYC).", "Together these used 29 vCPU-hours."]}}